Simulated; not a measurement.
{"formula": "BaAgGa2Sn", "space_group": "Imm2", "property": "orbital make-up of the electronic states", "method": {"name": "r²SCAN, with Löwdin's projections of the states", "program": "our DFT code", "known_error": "In our tests on 61 crystals, our DFT code and VASP agreed within 0.05 eV on a centre and 1 point on a share nine times in ten, but another choice of orbitals often changes a share by 10 to 60% of itself, and typically moves a centre by 0.1 eV, or by 0.3 for an early metal's d and 0.7 for a metal's p."}, "notes": ["Our DFT code projects the states on free atoms' orbitals, made orthogonal by Löwdin's method, and our own script averages over energy, so counts and shares are approximate.", "A shell's centre is the mean energy of the middle 80% of its filled states, over all its element's atoms, and its marks are the means around their 10% and 90% points. Its count includes its share of the bonds, so a formally empty shell has one too.", "Energies are from the Fermi level, and states are counted down to −12 eV, or −17 for Ba 5p, Ga 4s, Ga 4p, Sn 5s and Sn 5p. A shell may have gaps between its marks, so its centre is a mean and needn't be a level. Weight in a distant band can pull a mark far out, and the centre too.", "Densities of states are of both spins, and are converged to about 5%, except beside narrow peaks and in dips. Those at the Fermi level are averaged over about 0.1 eV, so beside a steep edge they take in its tail.", "The rest of the states lies in shells that aren't named, such as most elements' outer s, or in no orbital, as between the atoms. Most metals' empty p shells aren't projected on, so their neighbours' counts and shares take in part of that weight.", "The empty d shell of Ba is projected on for the shares, and not for the counts.", "The d shell of Ba is wide enough to take in part of the neighbours' states, so its weight at the Fermi level can be too high.", "These states are calculated without spin–orbit coupling, which would split Ba 5p and Sn 5p."], "structure": {"cell": {"a": 4.565, "b": 4.763, "c": 11.442}, "sites": [["Ba", "2a", 0, 0, 0], ["Ag", "2a", 0, 0, 0.3786], ["Ga", "2a", 0, 0, 0.6089], ["Ga", "2b", 0, 0.5, 0.7455], ["Sn", "2b", 0, 0.5, 0.2498]], "relaxed_in": "r²SCAN", "starting_structure": "a calculated one from the Alexandria database"}, "values": {"filled_shells": {"Ba 5p": {"electrons_per_atom": 6.0, "centre_eV": -13.65, "lower_mark_eV": -13.8, "upper_mark_eV": -13.0}, "Ag 4d": {"electrons_per_atom": 9.8, "centre_eV": -5.16, "lower_mark_eV": -5.9, "upper_mark_eV": -4.3}, "Ga 4s": {"electrons_per_atom": 1.4, "centre_eV": -5.76, "lower_mark_eV": -9.0, "upper_mark_eV": -1.6}, "Ga 4p": {"electrons_per_atom": 2.3, "centre_eV": -2.76, "lower_mark_eV": -8.1, "upper_mark_eV": -0.5}, "Sn 5s": {"electrons_per_atom": 1.5, "centre_eV": -7.17, "lower_mark_eV": -9.4, "upper_mark_eV": -2.5}, "Sn 5p": {"electrons_per_atom": 2.9, "centre_eV": -2.77, "lower_mark_eV": -7.0, "upper_mark_eV": -0.5}}, "states_at_the_fermi_level_per_eV_per_atom": 0.39, "mean_states_per_eV_per_atom_in_ranges_from_the_fermi_level": {"−1.5 to 0 eV": 0.46, "−0.3 to 0 eV": 0.41, "0 to 0.3 eV": 0.34, "0 to 1.5 eV": 0.27}, "shares_at_the_fermi_level_percent": {"Ga 4p": 39, "Sn 5p": 21, "Ba 5d": 20, "Ga 4s": 8, "Ag 4d": 3, "Sn 5s": 3, "the rest": 6}, "states_at_the_fermi_level_per_eV_per_atom_of_its_element": {"Ba 5d": 0.39, "Ag 4d": 0.065, "Ga 4s": 0.073, "Ga 4p": 0.37, "Sn 5s": 0.052, "Sn 5p": 0.41}}, "ground_state": {"method": "r²SCAN", "program": "our DFT code", "energy_above_hull_meV_per_atom": 43, "magnetic_order": "none"}, "notes_on_the_results": {"notes": ["Within 1.5 eV of the Fermi level the density of states, per eV and atom and averaged over about 0.1 eV, is highest (0.57) at −0.95 eV. It stays above half of that from −2.83 to +0.53 eV, which reaches beyond those 1.5 eV. Within 1.5 eV of the Fermi level it is lowest (0.19) at +1.35 eV."]}, "run_times": {"this_property": ["Our DFT code, r²SCAN single point with density of states, 2 runs (5 atoms, 9×9×9 k-mesh, 16×16×16 k-mesh for the density of states): 37 to 39 s each on 16 vCPUs (AMD EPYC).", "Of these, the runs added for the analysis of the shells (methods run: r²SCAN) used 10 vCPU-minutes.", "Of these, the runs added for the analysis of the Fermi level (methods run: r²SCAN) used 9.9 vCPU-minutes.", "A calculation may also rest on runs that weren't added for it."]}}